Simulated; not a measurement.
{"formula": "Sc5Rh3", "space_group": "P6_3/mcm", "property": "relaxed structure and formation energy", "method": {"name": "r²SCAN", "program": "dft", "known_error": "On alloys and other crystals with few anions or none in our tests, it missed measured formation enthalpies by 0.05 eV per atom and volumes by 1.5% on average. Its competing phases and elements may have used any of our builds. Put on one zero, their energies agreed within 0.13 meV per atom in nine of ten, but about one magnetic run in fifty ended in another state."}, "notes": ["A learned potential took the relaxation's first steps, and DFT finished it. No distortion of lower symmetry was looked for, except any that an order of spins or orbitals brings, so the crystal may be unstable against one.", "The hull is built from a list of measured and predicted phases of these elements, in the same method. Most of those were relaxed by a learned potential and then loosely by DFT, which in a few left the potential's cell as it was.", "In our tests the cohesive energies of 22 transition metals missed by 0.4 eV per atom on average, and a compound carries its elements' errors in proportion.", "The states at the Fermi level are averaged over about 0.1 eV.", "A label such as Sc1 counts that element's sites, in the structure's order.", "The formation energy is relative to hcp Sc (ferromagnetic in r²SCAN, unlike the real metal; the moments lower that metal by about 40 meV per Sc atom) and fcc Rh.", "Our list of phases has no other structure of this formula, so none was compared."], "values": {"formation_energy_eV_per_atom": -0.778, "energy_above_hull_meV_per_atom": 42, "cohesive_energy_eV_per_atom": 5.34, "band_gap_eV": 0.0, "states_at_fermi_level_per_eV_per_atom": 0.95, "unenhanced_sommerfeld_coefficient_mJ_per_K2_per_mol_of_atoms": 2.24, "density_g_per_cm3": 5.89, "volume_Å3_per_atom": 18.81, "magnetic_order": "none", "dimensions_of_bonding": 3, "is_polar": false, "nearest_neighbours_Å": {"Sc–Rh": 2.73}, "neighbours": {"Sc1": "6 Rh at 2.76 Å and 8 Sc (2 at 2.89 and 6 at 3.33 Å)", "Sc2": "5 Rh (1 at 2.73, 2 at 2.75 and 2 at 3.16 Å) and 10 Sc (2 at 3.25, 4 at 3.33 and 4 at 3.44 Å)", "Rh": "9 Sc (7 at 2.73 to 2.76 and 2 at 3.16 Å) and 2 Rh at 3.23 Å"}, "lowest_mixture_of_other_formulas": [{"formula": "Sc11Rh4", "space_group": "Fm-3m", "share_of_atoms": 0.536, "formation_energy_eV_per_atom": -0.601, "structure_is_by_analogy": true}, {"formula": "ScRh", "space_group": "Pm-3m", "share_of_atoms": 0.464, "formation_energy_eV_per_atom": -1.075, "structure_is_from": "the Materials Project"}], "energy_above_that_mixture_meV_per_atom": 42}, "structure": {"cell": {"a": 7.758, "c": 5.774}, "sites": [["Sc", "4d", "1/3", "2/3", 0], ["Sc", "6g", 0.242, 0, 0.25], ["Rh", "6g", 0.5934, 0, 0.25]], "relaxed_in": "r²SCAN", "before_relaxation": {"source": "a calculated one from the Alexandria database", "space_group": "P6_3/mcm", "cell": {"a": 7.804, "c": 5.762}, "sites": [["Sc", "4d", "1/3", "2/3", 0], ["Sc", "6g", 0.2407, 0, 0.25], ["Rh", "6g", 0.595, 0, 0.25]]}}, "notes_on_the_results": {"notes": ["The relaxed crystal is itself among the listed phases, one built by analogy with a form of Lu₅Rh₃.", "No lower state came from starting with parallel or opposed spins. The first, coarse run had moments, which died in the relaxation."]}, "run_times": {"relaxation_and_ground_state": ["The learned potential PET-MAD, first guess at the structure, which DFT may not use (16 atoms): 9 s on 4 vCPUs (AMD EPYC).", "r²SCAN single point, 11 runs (16 atoms): from 23 s (150 k-points, light settings) to 73 s (150 k-points, spin-polarised, light settings) on 4 vCPUs (Intel Xeon), summing to 9.3 min.", "r²SCAN single point, 5 runs (spin-polarised, light settings): from 13 s (16 atoms, 150 k-points) to 57 s (32 atoms, 75 k-points) on 16 vCPUs, summing to 2.5 min.", "r²SCAN relaxation, 2 runs (16 atoms, 175 k-points, spin-polarised, 7 steps): 27 to 69 s each on 16 vCPUs (Intel Xeon).", "r²SCAN single point with band energies (16 atoms, 175 k-points, bands at 96 k-points): 23 s on 16 vCPUs (Intel Xeon).", "Together these used 1.8 vCPU-hours."]}}